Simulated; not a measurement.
{"formula": "YMgPd", "space_group": "P-62m", "property": "vacancy", "of": {"defect": "Pd vacancy", "site": ["Pd", "1a", 0, 0, 0], "charge": 0}, "method": {"name": "r²SCAN supercell, relaxed in a fixed cell", "program": "dft", "known_error": "In 25 pure metals the vacancy's energy was 0.3 eV from the measured one on average and up to 1.1 eV off; no alloy or metallic compound was checked, and of magnetic compounds only two oxides, whose O vacancies were 0.3 and 0.9 eV too high."}, "notes": ["It is in a supercell of 54 atoms that repeats every 11.0 Å.", "In the compound the chemical potential of Pd is at most its element's, and wherever it is lower, the vacancy costs less by as much.", "An element's sites are numbered in the order in which the structure lists them."], "values": {"formation_energy_with_its_atom_put_in_its_element_eV": 2.25, "the_same_with_no_atom_moved_eV": 2.34, "element_as": "fcc Pd (space group Fm-3m, ferromagnetic in r²SCAN, unlike the real metal; the moments lower that metal by about 10 meV per Pd atom)", "change_of_net_moment_muB": 0.0}, "structure": {"cell": {"a": 7.453, "c": 4.052}, "sites": [["Y", "3f", 0.4125, 0, 0], ["Mg", "3g", 0.7565, 0, 0.5], ["Pd", "1a", 0, 0, 0], ["Pd", "2d", "1/3", "2/3", 0.5]], "relaxed_in": "r²SCAN", "starting_structure": "a calculated one from the Materials Project"}, "ground_state": {"method": "r²SCAN", "program": "dft", "energy_above_hull_meV_per_atom": 0, "magnetic_order": "none"}, "notes_on_the_results": {"notes": ["Of the sites that DFT relaxed, the cheapest is Pd1.", "Relaxing moves the nearest atoms: 6 Mg by 0.07 Å inwards; 3 Y by 0.13 Å outwards.", "A learned potential (PET-OMat) gave DFT its first guesses, and found no other low minimum by pushing the atoms around this vacancy. Also relaxed: Pd2, 0.16 eV higher (its largest move is Y's 0.08 Å). That comparison is only on the relaxation's coarser k-points."]}, "run_times": {"this_property": ["The learned potential PET-OMat, relaxations of a supercell with a vacancy (53 atoms, 2 defect positions): 29 s on 16 vCPUs (AMD EPYC).", "r²SCAN relaxation in a fixed cell, 3 runs (3×3×3 k-mesh, 4 steps): from 36 s to 41 s (both of those: 53 atoms) on 16 vCPUs (AMD EPYC), summing to 1.9 min.", "r²SCAN single point, 8 runs: from 27 s (53 atoms, 3×3×3 k-mesh) to 1.8 min (53 atoms, 3×3×3 k-mesh, spin-polarised) on 16 vCPUs (AMD EPYC), summing to 8.6 min.", "r²SCAN single point (9 atoms, 162 k-points): 18 s on 4 vCPUs (AMD EPYC).", "Together these used 2.9 vCPU-hours.", "Its runs, timed or not, include those on the perfect crystal, but not any shared ones behind its element's energy."]}}